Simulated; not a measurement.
{"formula": "Bi2NiPtO6", "space_group": "R3", "property": "phonon spectrum", "method": {"name": "harmonic phonons by finite displacements in r²SCAN+U", "program": "The DFT code for the forces and phonopy 4.13 for the dynamical matrices, with our own scripts for the force constants, their interpolation and the sums", "known_error": "In our tests of r²SCAN on magnetic insulators, mostly with a U, the highest optical frequency at Γ, without any longitudinal shift, was typically 1% from the measured one and at worst 35% (17 crystals), and the entropy, which lacks the spins' part, up to 22% too low (4). Those tests had phonopy's usual interpolation, and not this one, which hasn't been tested against measurement. It's least sure for the softest sound waves, which it can make too stiff or too soft, and so for the displacements, above all in layers, chains or molecules."}, "notes": ["The force constants are from frozen waves at 8 distinct wavevectors, on a superlattice that is at least 11 Å across.", "Its magnetic state has less symmetry than its space group, as has any distortion that comes with it, which can split modes, and where it makes two kinds of one named point, the softer is listed.", "The LO–TO splitting is from Born charges and ε∞ found by perturbation theory with PBEsol+U, on the crystal as relaxed in PBEsol+U, with a U of 6.2 eV on Ni, so the longitudinal modes and the highest frequency are less sure than the rest.", "The optical frequencies at Γ are without the shift of the longitudinal modes.", "The sums over the modes are given whether or not the crystal survives to each temperature, and leave out anharmonicity, thermal expansion and the spins' part.", "An instability between the calculated wavevectors could be missed, as could a weak one to a uniform strain.", "The Debye temperature is that of a Debye spectrum with the same mean frequency, and can lie far from the usual one, which rests on the sound waves.", "Wavevectors q are in the reciprocal axes of the conventional cell.", "The vibrations are calculated without spin–orbit coupling, which can shift them with such heavy atoms.", "The remaining notes are on the crystal's structure and ground state.", "In our tests on oxides of divalent Mn or Ni, the gap in r²SCAN with a U was mostly too narrow, by up to 1.8 eV.", "r²SCAN+U can choose the wrong magnetic order, or give one to a crystal that really has none."], "values": {"has_imaginary_modes": false, "highest_frequency_cm-1": 640, "optical_frequencies_at_gamma_cm-1": [80, 80, 108, 130, 130, 135, 228, 228, 230, 237, 237, 271, 316, 316, 323, 353, 356, 356, 386, 386, 453, 529, 529, 538, 594, 594, 631], "highest_longitudinal_frequency_at_gamma_cm-1": 632, "frequencies_at_zone_boundary_cm-1": {"q = (1/2, 0, 1/2)": [60, 62, 77, 80, 95, 98, 135, 146, 168, 178, 205, 215, 245, 272, 286, 307, 316, 324, 339, 358, 375, 386, 445, 469, 514, 520, 590, 605, 615, 637], "q = (0, 1/2, 1)": [61, 63, 71, 81, 91, 109, 124, 142, 161, 202, 212, 221, 229, 256, 266, 289, 322, 337, 353, 365, 385, 396, 437, 462, 533, 536, 555, 594, 603, 633], "q = (0, 0, 3/2)": [71, 71, 81, 81, 87, 91, 154, 154, 173, 194, 194, 215, 256, 256, 307, 311, 311, 327, 365, 365, 386, 386, 442, 456, 508, 508, 602, 606, 606, 637]}, "dispersion_cm-1": {"(ζ, 0, 0)": {"ζ = 0": [0, 0, 0, 80, 103, 108, 130, 135, 157, 228, 230, 231, 237, 260, 271, 316, 321, 323, 353, 356, 371, 386, 422, 453, 529, 538, 559, 594, 611, 631], "ζ = 3/4*": [56, 64, 80, 85, 91, 101, 130, 148, 169, 193, 217, 218, 246, 256, 290, 319, 327, 333, 343, 358, 377, 384, 444, 455, 512, 536, 566, 605, 609, 639], "ζ = 3/2": [61, 63, 71, 81, 91, 109, 124, 142, 161, 202, 212, 221, 229, 256, 266, 289, 322, 337, 353, 365, 385, 396, 437, 462, 533, 536, 555, 594, 603, 633]}, "(ζ, ζ, 0)": {"ζ = 0": [0, 0, 0, 80, 103, 108, 130, 135, 157, 228, 230, 231, 237, 260, 271, 316, 321, 323, 353, 356, 371, 386, 422, 453, 529, 538, 559, 594, 611, 631], "ζ = 1/3*": [63, 68, 74, 81, 94, 98, 138, 148, 161, 197, 210, 216, 242, 262, 277, 300, 325, 337, 344, 355, 377, 393, 433, 466, 519, 543, 559, 597, 610, 637], "ζ = 1/2": [61, 63, 71, 81, 91, 109, 124, 142, 161, 202, 212, 221, 229, 256, 266, 289, 322, 337, 353, 365, 385, 396, 437, 462, 533, 536, 555, 594, 603, 633]}, "(0, 0, ζ)": {"ζ = 0": [0, 0, 0, 80, 80, 109, 130, 130, 163, 228, 228, 237, 237, 238, 299, 316, 316, 323, 356, 356, 386, 386, 399, 453, 529, 529, 586, 594, 594, 632], "ζ = 3/4*": [41, 42, 65, 84, 94, 101, 134, 138, 162, 209, 220, 230, 242, 244, 302, 326, 329, 333, 347, 350, 383, 391, 421, 453, 513, 522, 593, 595, 605, 635], "ζ = 3/2": [71, 71, 81, 81, 87, 91, 154, 154, 173, 194, 194, 215, 256, 256, 307, 311, 311, 327, 365, 365, 386, 386, 442, 456, 508, 508, 602, 606, 606, 637]}}, "density_of_states": {"bin_width_cm-1": 40, "percent_of_modes": [1, 9, 10, 8, 4, 10, 6, 6, 12, 8, 2, 4, 2, 6, 5, 8]}, "mean_frequency_cm-1": 304, "mean_frequency_by_element_cm-1": {"Bi": 101, "Ni": 216, "Pt": 195, "O": 404}, "debye_temperature_of_the_mean_frequency_K": 583, "widest_gap_cm-1": 38, "branch_groups": [{"branches": 6, "range_cm-1": [0, 109], "kinetic_energy_percent": {"Bi": 79, "Pt": 11}}, {"branches": 17, "range_cm-1": [120, 445], "kinetic_energy_percent": {"O": 64, "Ni": 16, "Pt": 12}}, {"branches": 1, "range_cm-1": [451, 469], "kinetic_energy_percent": {"O": 97}}, {"branches": 5, "range_cm-1": [507, 616], "kinetic_energy_percent": {"O": 94}}, {"branches": 1, "range_cm-1": [631, 640], "kinetic_energy_percent": {"O": 97}}], "zero_point_energy_meV_per_atom": 56.5, "vibrational_free_energy_meV_per_atom": {"50 K": 56, "100 K": 54, "200 K": 42, "298 K": 21, "600 K": -79, "1000 K": -268}, "vibrational_entropy_J_per_K_mol_atoms": {"50 K": 2.4, "100 K": 7.0, "200 K": 16.1, "298 K": 23.6, "600 K": 39.1, "1000 K": 51.4}, "isochoric_heat_capacity_J_per_K_mol_atoms": {"50 K": 4.4, "100 K": 9.5, "200 K": 16.8, "298 K": 20.3, "600 K": 23.6, "1000 K": 24.4}, "isochoric_specific_heat_at_298_K_J_per_g_K": 0.264, "mean_on_site_force_constant_N_per_m": {"Bi": 163, "Ni": 178, "Pt": 648, "O": 173}, "rms_displacement_along_one_axis_at_298_K_Å": {"Bi": 0.078, "Ni": 0.072, "Pt": 0.059, "O": 0.086}, "rms_displacement_along_one_axis_at_0_K_Å": {"Bi": 0.031, "Ni": 0.039, "Pt": 0.026, "O": 0.056}, "rms_displacement_by_axis_at_298_K_Å": {"Bi": {"c": 0.077, "perpendicular to c": 0.079}, "Ni": {"c": 0.074, "perpendicular to c": 0.071}, "Pt": {"c": 0.061, "perpendicular to c": 0.058}, "O": {"c": 0.088, "perpendicular to c": 0.085}}}, "structure": {"cell": {"a": 5.645, "c": 13.647}, "sites": [["Bi", "3a", 0, 0, 0], ["Bi", "3a", 0, 0, 0.4953], ["Ni", "3a", 0, 0, 0.2259], ["Pt", "3a", 0, 0, 0.7185], ["O", "9b", 0.097, 0.3536, 0.791], ["O", "9b", 0.0997, 0.7386, 0.2922]], "relaxed_in": "r²SCAN+U (U = 2.4 eV on Ni)", "starting_structure": "a calculated one from the Alexandria database"}, "ground_state": {"method": "r²SCAN+U", "program": "dft", "energy_above_hull_meV_per_atom": 49, "magnetic_order": "antiferromagnetic"}, "notes_on_the_results": {"notes": ["For the interpolation, each force constant, apart from the dipoles' part, which is summed by Ewald's method, is shared among its pair's periodic images, with weights that fall as the seventh power of their distance, and the shares are then adjusted to meet Born and Huang's conditions of rotational invariance and zero stress. That leaves the modes at the superlattice's own wavevectors as they were calculated.", "The zone's boundary is listed only where a wave doubles the cell. The softest mode there has 58% of its kinetic energy on Bi, 27% on Pt and 14% on O. O moves furthest.", "The forces are those of its calculated antiferromagnetic order at 0 K.", "The dispersion's lines are in the reciprocal axes of the conventional cell, and run from Γ up to the wave that doubles the primitive cell. A point with * is interpolated, which is least sure for the lowest branches, and can make a real mode imaginary, or an imaginary one real. At ζ = 0 the longitudinal modes have their shift for that direction. The moments make some equivalent directions unlike. Each line is only one of those, and its indices don't say which."]}, "run_times": {"this_property": ["r²SCAN+U single point, 280 runs (spin-polarised): from 15 s (20 atoms, 108 k-points) to 3.1 min (40 atoms, 54 k-points) on 16 vCPUs, summing to 4.9 h.", "PBEsol+U single point (20 atoms, 32 k-points, spin-polarised): 25 s on 4 vCPUs (Intel Xeon).", "PBEsol+U single point (20 atoms, 168 k-points, spin-polarised): 48 s on 16 vCPUs (Intel Xeon).", "PBEsol+U relaxation (20 atoms, 32 k-points, spin-polarised, 6 steps): 20 s on 16 vCPUs (Intel Xeon).", "PBEsol+U single point with band energies, 2 runs (20 atoms, 168 k-points, spin-polarised): 53 s (bands at 37 k-points) and 78 s (bands at 134 k-points) on 16 vCPUs (Intel Xeon).", "PBEsol+U DFPT permittivity and Born charges with their ground state (20 atoms, 108 k-points, further k-points of its own for the field's response, spin-polarised): 3.3 min on 16 vCPUs (AMD EPYC).", "phonopy, phonon spectrum and thermal properties from given force constants (10 atoms): 4 s on 4 vCPUs (AMD EPYC).", "phonopy, phonon spectrum and thermal properties from given force constants (10 atoms): 28 s on 1 vCPU (Intel Xeon).", "phonopy, phonon density of states from given force constants (10 atoms): 12 s on 1 vCPU (Intel Xeon).", "phonopy, phonon dispersion from given force constants (10 atoms): 1 s on 1 vCPU (Intel Xeon).", "Together these used 80 vCPU-hours."]}}